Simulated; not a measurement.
{"formula": "Sr2Ca3Ga5Si5", "space_group": "P-6m2", "property": "Bader charges", "method": {"name": "r²SCAN, with Bader's analysis of the density", "program": "our DFT code", "known_error": "In our tests on over 100 crystals, our DFT code's and VASP's mean charges of an element differed by 0.01 e in the median, and by about 0.3 e at most, in perchlorates, where our DFT code's match a calculation with all the electrons."}, "notes": ["A Bader charge is not an oxidation state: in a salt it's usually smaller, and in an alloy it also counts how the atoms share the space.", "Our own script averages the atoms' charges, and gives any maximum of the density on a bond between two like atoms of a non-metal or metalloid to those atoms.", "Electrons between the atoms, as in an electride, count as an atom's unless the density has a maximum there."], "values": {"mean_charges_e": {"Sr": 1.34, "Ca": 1.37, "Ga": -0.46, "Si": -0.89}, "mean_basin_volumes_Å3": {"Sr": 20.0, "Ca": 14.4, "Ga": 23.1, "Si": 27.5}}, "structure": {"cell": {"a": 4.138, "c": 22.685}, "sites": [["Sr", "2g", 0, 0, 0.2013], ["Ca", "1a", 0, 0, 0], ["Ca", "2g", 0, 0, 0.4036], ["Ga", "1d", "1/3", "2/3", 0.5], ["Ga", "2h", "1/3", "2/3", 0.3162], ["Ga", "2i", "2/3", "1/3", 0.0841], ["Si", "1f", "2/3", "1/3", 0.5], ["Si", "2h", "1/3", "2/3", 0.104], ["Si", "2i", "2/3", "1/3", 0.3002]], "relaxed_in": "r²SCAN", "starting_structure": "a calculated one, made by putting other elements into a structure from the Materials Project or the Crystallography Open Database and relaxing it with the learned potential PET-OMat"}, "ground_state": {"method": "r²SCAN", "program": "our DFT code", "energy_above_hull_meV_per_atom": 2, "magnetic_order": "none"}, "run_times": {"this_property": ["Our DFT code, r²SCAN single point with Bader charges (15 atoms, 432 k-points): 17 s on 16 vCPUs (AMD EPYC)."]}}